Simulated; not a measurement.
{"series": "A surface atom takes a neighbour's end group (the surface: Si(100)-(2×1), with one Cl on each dimer atom; the site: 1; the atom's end groups: Cl₃; the atom's bonds to the solid: 1; the earlier steps: 2 × Cl₂; the group that moves: Cl)", "what_changes": "the reacting element", "about": "These values are gathered from the members' own records, and the series may have further members that aren't given here. A pair of members is compared in the methods that have both. The methods disagree on it if two put it in opposite orders, each by more than any stated margin, and it's otherwise too close to tell if one is within that margin. Signs are counted likewise. A percentage is null where the mean size is within the margin. Agreement between methods doesn't show that they're right.", "quantities": [{"quantity": "the barrier from the lowest earlier minimum on the surface to the saddle, in eV", "methods_and_checks": ["Plane-wave PAW DFT on slabs in the DFT code, with no zero-point terms. A learned potential proposed the structures, r²SCAN+rVV10 converged them, and any other method is a single point on those. Against seven measured activation energies of eliminations from silanes, halodisilanes and germanes in the gas, r²SCAN+rVV10 with zero-point terms was off by 0.18 eV on average (8%), and missed our mark on the changes between like reactions (0.28 eV off, or about 100% of their mean size). On those molecules ωB97M-V (7%) and CCSD(T) (5%) met our marks. Taking SiF₂, SiCl₂, GeCl₂ or GeBr₂ out of a whole dimer on a perfect (100) terrace needed about twice the energy that their measured desorption temperatures imply (2.1 eV or 93% more, for an assumed prefactor of 10¹⁴ per second), which missed our mark, so a real face probably loses them by another route. RPBE has no dispersion term, so can put a state that dispersion binds, as it does a large adsorbed molecule, far too high. The methods' agreement is therefore also counted without it. A value “on a cluster” is a hybrid's on the slab, corrected to the named method on a cluster that is cut from it, and so isn't independent of that hybrid's."], "members": [{"member": "Ge", "note": "Its own record lists a doubt. Earlier steps left its group in a pit, and the value includes the relief of any strain there. Its layer is crowded, and the value includes that strain or its relief.", "r²SCAN+rVV10": 0.39, "HSE06-D3(BJ)": 0.48, "rev-vdW-DF2": 0.16, "RPBE": 0.04}, {"member": "Si", "note": "Its own record lists a doubt. Earlier steps left its group in a pit, and the value includes the relief of any strain there. Its layer is crowded, and the value includes that strain or its relief.", "r²SCAN+rVV10": 0.42, "HSE06-D3(BJ)": 0.5, "rev-vdW-DF2": 0.31, "RPBE": 0.11}], "agreement": {"margin": 0.03, "all methods but RPBE": {"on_each_member's_sign": {"agree": 2, "disagree": 0}, "on_each_pair's_order": {"agree": 0, "disagree": 0, "too_close_to_tell": 1}}, "all methods": {"on_each_member's_sign": {"agree": 2, "disagree": 0}, "on_each_pair's_order": {"agree": 0, "disagree": 0, "too_close_to_tell": 1}}, "HSE06-D3(BJ) against r²SCAN+rVV10": {"on_each_member's_sign": {"agree": 2, "disagree": 0}, "on_each_pair's_order": {"agree": 0, "disagree": 0, "too_close_to_tell": 1}, "mean_difference": 0.085, "mean_absolute_difference_as_percent_of_the_mean_size": 21.0, "mean_absolute_difference_in_changes_between_members_as_percent_of_their_mean_size": null}, "rev-vdW-DF2 against r²SCAN+rVV10": {"on_each_member's_sign": {"agree": 2, "disagree": 0}, "on_each_pair's_order": {"agree": 0, "disagree": 0, "too_close_to_tell": 1}, "mean_difference": -0.17, "mean_absolute_difference_as_percent_of_the_mean_size": 42.0, "mean_absolute_difference_in_changes_between_members_as_percent_of_their_mean_size": null}, "RPBE against r²SCAN+rVV10": {"on_each_member's_sign": {"agree": 2, "disagree": 0}, "on_each_pair's_order": {"agree": 0, "disagree": 0, "too_close_to_tell": 1}, "mean_difference": -0.33, "mean_absolute_difference_as_percent_of_the_mean_size": 81.5, "mean_absolute_difference_in_changes_between_members_as_percent_of_their_mean_size": null}}}, {"quantity": "the largest rise on the whole way from the reactants to the products, any desorption included, in eV", "methods_and_checks": ["Plane-wave PAW DFT on slabs in the DFT code, with no zero-point terms. A learned potential proposed the structures, r²SCAN+rVV10 converged them, and any other method is a single point on those. Against seven measured activation energies of eliminations from silanes, halodisilanes and germanes in the gas, r²SCAN+rVV10 with zero-point terms was off by 0.18 eV on average (8%), and missed our mark on the changes between like reactions (0.28 eV off, or about 100% of their mean size). On those molecules ωB97M-V (7%) and CCSD(T) (5%) met our marks. Taking SiF₂, SiCl₂, GeCl₂ or GeBr₂ out of a whole dimer on a perfect (100) terrace needed about twice the energy that their measured desorption temperatures imply (2.1 eV or 93% more, for an assumed prefactor of 10¹⁴ per second), which missed our mark, so a real face probably loses them by another route. RPBE has no dispersion term, so can put a state that dispersion binds, as it does a large adsorbed molecule, far too high. The methods' agreement is therefore also counted without it. A value “on a cluster” is a hybrid's on the slab, corrected to the named method on a cluster that is cut from it, and so isn't independent of that hybrid's."], "members": [{"member": "Ge", "note": "Its own record lists a doubt. Earlier steps left its group in a pit, and the value includes the relief of any strain there. Its layer is crowded, and the value includes that strain or its relief.", "r²SCAN+rVV10": 0.39, "HSE06-D3(BJ)": 0.48, "rev-vdW-DF2": 0.35, "RPBE": 0.04}, {"member": "Si", "note": "Its own record lists a doubt. Earlier steps left its group in a pit, and the value includes the relief of any strain there. Its layer is crowded, and the value includes that strain or its relief.", "r²SCAN+rVV10": 0.42, "HSE06-D3(BJ)": 0.5, "rev-vdW-DF2": 0.31, "RPBE": 0.11}], "agreement": {"margin": 0.03, "all methods but RPBE": {"on_each_member's_sign": {"agree": 2, "disagree": 0}, "on_each_pair's_order": {"agree": 0, "disagree": 0, "too_close_to_tell": 1}}, "all methods": {"on_each_member's_sign": {"agree": 2, "disagree": 0}, "on_each_pair's_order": {"agree": 0, "disagree": 1}}, "HSE06-D3(BJ) against r²SCAN+rVV10": {"on_each_member's_sign": {"agree": 2, "disagree": 0}, "on_each_pair's_order": {"agree": 0, "disagree": 0, "too_close_to_tell": 1}, "mean_difference": 0.085, "mean_absolute_difference_as_percent_of_the_mean_size": 21.0, "mean_absolute_difference_in_changes_between_members_as_percent_of_their_mean_size": null}, "rev-vdW-DF2 against r²SCAN+rVV10": {"on_each_member's_sign": {"agree": 2, "disagree": 0}, "on_each_pair's_order": {"agree": 0, "disagree": 0, "too_close_to_tell": 1}, "mean_difference": -0.075, "mean_absolute_difference_as_percent_of_the_mean_size": 18.5, "mean_absolute_difference_in_changes_between_members_as_percent_of_their_mean_size": null}, "RPBE against r²SCAN+rVV10": {"on_each_member's_sign": {"agree": 2, "disagree": 0}, "on_each_pair's_order": {"agree": 0, "disagree": 0, "too_close_to_tell": 1}, "mean_difference": -0.33, "mean_absolute_difference_as_percent_of_the_mean_size": 81.5, "mean_absolute_difference_in_changes_between_members_as_percent_of_their_mean_size": null}}}, {"quantity": "the reaction energy, in eV", "methods_and_checks": ["Plane-wave PAW DFT on slabs in the DFT code, with no zero-point terms. A learned potential proposed the structures, r²SCAN+rVV10 converged them, and any other method is a single point on those. Against seven measured activation energies of eliminations from silanes, halodisilanes and germanes in the gas, r²SCAN+rVV10 with zero-point terms was off by 0.18 eV on average (8%), and missed our mark on the changes between like reactions (0.28 eV off, or about 100% of their mean size). On those molecules ωB97M-V (7%) and CCSD(T) (5%) met our marks. Taking SiF₂, SiCl₂, GeCl₂ or GeBr₂ out of a whole dimer on a perfect (100) terrace needed about twice the energy that their measured desorption temperatures imply (2.1 eV or 93% more, for an assumed prefactor of 10¹⁴ per second), which missed our mark, so a real face probably loses them by another route. RPBE has no dispersion term, so can put a state that dispersion binds, as it does a large adsorbed molecule, far too high. The methods' agreement is therefore also counted without it. A value “on a cluster” is a hybrid's on the slab, corrected to the named method on a cluster that is cut from it, and so isn't independent of that hybrid's."], "members": [{"member": "Ge", "note": "Its own record lists a doubt. Earlier steps left its group in a pit, and the value includes the relief of any strain there. Its layer is crowded, and the value includes that strain or its relief. It's to the lowest product found, which is at another bond or site than the path. The path's own is +0.05 eV in r²SCAN+rVV10.", "r²SCAN+rVV10": -0.23, "HSE06-D3(BJ)": -0.05, "rev-vdW-DF2": -0.32, "RPBE": -2.71, "ωB97M-V on a cluster": 0.07}, {"member": "Si", "note": "Its own record lists a doubt. Earlier steps left its group in a pit, and the value includes the relief of any strain there. Its layer is crowded, and the value includes that strain or its relief. It's to the lowest product found, which is at another bond or site than the path. The path's own is -0.55 eV in r²SCAN+rVV10.", "r²SCAN+rVV10": -1.0, "HSE06-D3(BJ)": -0.73, "rev-vdW-DF2": -1.05, "RPBE": -3.35, "ωB97M-V on a cluster": -0.65}], "agreement": {"margin": 0.03, "all methods but RPBE and ωB97M-V on a cluster": {"on_each_member's_sign": {"agree": 2, "disagree": 0}, "on_each_pair's_order": {"agree": 1, "disagree": 0}}, "all methods": {"on_each_member's_sign": {"agree": 1, "disagree": 1}, "on_each_pair's_order": {"agree": 1, "disagree": 0}}, "HSE06-D3(BJ) against r²SCAN+rVV10": {"on_each_member's_sign": {"agree": 2, "disagree": 0}, "on_each_pair's_order": {"agree": 1, "disagree": 0}, "mean_difference": 0.225, "mean_absolute_difference_as_percent_of_the_mean_size": 36.6, "mean_absolute_difference_in_changes_between_members_as_percent_of_their_mean_size": 11.7}, "rev-vdW-DF2 against r²SCAN+rVV10": {"on_each_member's_sign": {"agree": 2, "disagree": 0}, "on_each_pair's_order": {"agree": 1, "disagree": 0}, "mean_difference": -0.07, "mean_absolute_difference_as_percent_of_the_mean_size": 11.4, "mean_absolute_difference_in_changes_between_members_as_percent_of_their_mean_size": 5.2}, "RPBE against r²SCAN+rVV10": {"on_each_member's_sign": {"agree": 2, "disagree": 0}, "on_each_pair's_order": {"agree": 1, "disagree": 0}, "mean_difference": -2.42, "mean_absolute_difference_as_percent_of_the_mean_size": 392.7, "mean_absolute_difference_in_changes_between_members_as_percent_of_their_mean_size": 16.9}, "ωB97M-V on a cluster against r²SCAN+rVV10": {"on_each_member's_sign": {"agree": 1, "disagree": 1}, "on_each_pair's_order": {"agree": 1, "disagree": 0}, "mean_difference": 0.325, "mean_absolute_difference_as_percent_of_the_mean_size": 52.8, "mean_absolute_difference_in_changes_between_members_as_percent_of_their_mean_size": 6.5}}}]}